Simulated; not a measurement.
{"formula": "C24H24MnN2O8", "space_group": "P-1", "property": "relaxed structure and formation energy", "method": {"name": "r²SCAN+rVV10", "program": "dft", "known_error": "On molecular and organic crystals with hydrogen in our tests, none with a Hubbard U, it put 14 formation energies 0.1 eV per atom below their measured enthalpies, and made volumes 5% too small, on average. Its competing phases and elements may have used any of our builds. Put on one zero, their energies agreed within 0.13 meV per atom in nine of ten, but about one magnetic run in fifty ended in another state."}, "notes": ["The hull is built from a list of measured and predicted phases of these elements, in the same method. Most of those were relaxed by a learned potential and then loosely by DFT, which in a few left the potential's cell as it was.", "In our tests the cohesive energies of 22 transition metals missed by 0.4 eV per atom on average, and a compound carries its elements' errors in proportion.", "The formation energy leaves out zero-point energy, which matters with so much hydrogen.", "The cohesive energy is relative to free atoms, and not to free molecules.", "An organic compound can lie far above the hull and still keep, since its bonds change only over high barriers.", "The groups are judged by their atoms' distances, and leave out bonds to metals.", "A label such as H1 counts that element's sites, in the structure's order.", "The formation energy is relative to N₂ molecules, H₂ molecules, antiferromagnetic δ-Mn (lower in r²SCAN+rVV10 than its usual form), graphite and O₂ molecules.", "Our list of phases has no other structure of this formula, so none was compared.", "Without a U, the gap in r²SCAN+rVV10 of a compound with moments on an open d shell can be several times too narrow.", "r²SCAN+rVV10 can choose the wrong magnetic order, or give one to a crystal that really has none."], "caution": "Some of these results are doubtful; see the notes after them.", "values": {"formation_energy_eV_per_atom": -0.377, "energy_above_hull_meV_per_atom": 146, "cohesive_energy_eV_per_atom": 5.07, "band_gap_eV": 1.0, "gap_is_direct": false, "least_direct_gap_eV": 1.09, "density_g_per_cm3": 1.7, "volume_Å3_per_atom": 8.68, "magnetic_order": "ferromagnetic", "kind_of_order_is_decided_in_this_method": false, "net_moment_μB_per_formula_unit": 5.0, "covalent_groups_of_non_metals_per_formula_unit": {"C12H8NO2": 2, "H2O": 4}, "dimensions_of_bonding": 0, "is_polar": false, "nearest_neighbours_Å": {"H–O": 0.98, "H–C": 1.08, "C–O": 1.26, "N–C": 1.34, "C–C": 1.38, "Mn–O": 2.17}, "neighbours": {"N": "2 C at 1.34 Å (117° apart) and 1 Mn at 2.23 Å", "H1, H2, H3, H6, H7, H9, H10 and H12": "1 C at 1.08 to 1.09 Å", "H4, H5 and H11": "1 O at 0.98 Å, facing 1 O at 1.76 to 1.77 Å (O–H···O 170 to 175°)", "H8": "1 O at 1.00 Å, facing 1 O at 1.63 Å (O–H···O 174°)", "Mn": "4 O (2 at 2.17 and 2 at 2.20 Å) and 2 N at 2.23 Å [MnO₄N₂ octahedron, angles 85 to 95°]", "C1 and C9": "1 H at 1.09 Å, 1 N at 1.34 Å and 1 C at 1.38 Å (N–C–C 123°)", "C2, C3, C5, C7, C10 and C11": "1 H at 1.08 Å and 2 C at 1.38 to 1.40 Å (C–C–C 120 to 122°)", "C4": "2 O at 1.26 Å (125° apart) and 1 C at 1.50 Å", "C6, C8 and C12": "3 C at 1.39 to 1.50 Å", "O1 and O4": "1 C at 1.26 Å", "O2 and O3": "2 H at 0.98 to 1.00 Å (106° apart) and 1 Mn at 2.17 to 2.20 Å"}, "lowest_mixture_of_other_formulas": [{"formula": "C", "share_of_atoms": 0.386}, {"formula": "NH3·H2O", "space_group": "Pbca", "share_of_atoms": 0.237, "formation_energy_eV_per_atom": -0.675}, {"formula": "H2O", "space_group": "R-3", "share_of_atoms": 0.203, "formation_energy_eV_per_atom": -1.067, "structure_is_from": "the Materials Project"}, {"formula": "CH4", "space_group": "I-43m", "share_of_atoms": 0.106, "formation_energy_eV_per_atom": -0.258, "structure_is_from": "the Materials Project"}, {"formula": "MnO(OH)", "space_group": "P2_1/c", "share_of_atoms": 0.068, "formation_energy_eV_per_atom": -1.754, "structure_is_from": "the Materials Project"}], "energy_above_that_mixture_meV_per_atom": 146}, "structure": {"cell": {"a": 6.18, "b": 6.853, "c": 13.381, "alpha": 96.53, "beta": 96.31, "gamma": 112.64}, "sites": [["N", "2i", 0.1834, 0.1226, 0.1615], ["H", "2i", -0.0058, 0.6196, 0.3607], ["H", "2i", 0.013, 0.1097, 0.3899], ["H", "2i", 0.1427, 0.9567, 0.7922], ["H", "2i", 0.1096, 0.6686, 0.9222], ["H", "2i", 0.1621, 0.347, 0.9066], ["H", "2i", 0.157, 0.6849, 0.5437], ["H", "2i", 0.1516, 0.194, 0.5331], ["H", "2i", 0.2582, 0.7584, 0.0334], ["H", "2i", 0.2861, 0.7091, 0.69], ["H", "2i", 0.318, 0.2558, 0.7143], ["H", "2i", 0.3871, 0.2925, 0.916], ["H", "2i", 0.4741, 0.7904, 0.8683], ["Mn", "1a", 0, 0, 0], ["C", "2i", 0.0469, 0.0983, 0.2342], ["C", "2i", 0.1371, 0.1373, 0.3369], ["C", "2i", 0.1817, 0.6614, 0.3856], ["C", "2i", 0.2246, 0.6457, 0.2007], ["C", "2i", 0.2751, 0.699, 0.4883], ["C", "2i", 0.3269, 0.6799, 0.3115], ["C", "2i", 0.3391, 0.2311, 0.5544], ["C", "2i", 0.3818, 0.2064, 0.3699], ["C", "2i", 0.4183, 0.1916, 0.1916], ["C", "2i", 0.4317, 0.2661, 0.6571], ["C", "2i", 0.4776, 0.7652, 0.7068], ["C", "2i", 0.4825, 0.2461, 0.4791], ["O", "2i", -0.0007, 0.4429, 0.8238], ["O", "2i", 0.1968, 0.802, 0.9714], ["O", "2i", 0.2483, 0.2809, 0.9475], ["O", "2i", 0.3686, 0.7115, 0.1401]], "relaxed_in": "r²SCAN+rVV10", "before_relaxation": {"source": "a measured one from the Crystallography Open Database", "space_group": "P-1", "cell": {"a": 6.344, "b": 7.109, "c": 13.265, "alpha": 95.2, "beta": 96, "gamma": 112.04}, "sites": [["N", "2i", 0.1865, 0.11, 0.1632], ["H", "2i", 0.0244, 0.624, 0.3675], ["H", "2i", 0.0549, 0.12, 0.3911], ["H", "2i", 0.0985, 0.9527, 0.778], ["H", "2i", 0.118, 0.691, 0.927], ["H", "2i", 0.18, 0.333, 0.914], ["H", "2i", 0.18, 0.6933, 0.538], ["H", "2i", 0.1995, 0.2086, 0.5407], ["H", "2i", 0.233, 0.757, 0.019], ["H", "2i", 0.3218, 0.7258, 0.6926], ["H", "2i", 0.3536, 0.2692, 0.711], ["H", "2i", 0.373, 0.28, 0.919], ["H", "2i", 0.4927, 0.8044, 0.8597], ["Mn", "1a", 0, 0, 0], ["C", "2i", 0.0601, 0.092, 0.2392], ["C", "2i", 0.1517, 0.1359, 0.3417], ["C", "2i", 0.1815, 0.6597, 0.3857], ["C", "2i", 0.2145, 0.6321, 0.1982], ["C", "2i", 0.275, 0.7004, 0.4884], ["C", "2i", 0.3178, 0.6712, 0.3097], ["C", "2i", 0.3559, 0.2401, 0.5586], ["C", "2i", 0.3881, 0.2038, 0.3714], ["C", "2i", 0.4144, 0.1789, 0.1913], ["C", "2i", 0.4485, 0.2779, 0.6612], ["C", "2i", 0.4812, 0.7735, 0.7077], ["C", "2i", 0.4904, 0.2481, 0.4817], ["O", "2i", 0.0018, 0.4522, 0.8234], ["O", "2i", 0.1818, 0.8008, 0.969], ["O", "2i", 0.2473, 0.263, 0.9415], ["O", "2i", 0.3502, 0.6887, 0.1345]]}}, "measured": ["Measured at 295 K: a = 6.344 Å, b = 7.109 Å, c = 13.265 Å, α = 95.20°, β = 96.00° and γ = 112.04° (Zeng et al., Acta Crystallographica E, 2006; COD 2208509). The relaxed volume is 6.2% smaller. In the measured cell, the relaxed fractional coordinates put every atom but H within 0.17 Å of its measured place, and every H within 0.32 Å. A measured place of H is often rough, above all where it was found with X-rays, which hardly see H and put it too near the atom that it is bonded to."], "notes_on_the_results": {"notes": ["DFT reaches this structure both by itself and after a learned potential has taken the relaxation's first steps. No distortion of lower symmetry was looked for, except any that an order of spins or orbitals brings, so the crystal may be unstable against one.", "Another state ties with parallel spins, which are shown by convention.", "The lowest orders that were compared lie within 1 meV per magnetic atom of each other, so in this method the crystal would order only below about 10 K, if at all, unless other pairs of spins couple more strongly.", "Its volume ends 6% smaller than in the measured structure from which it began. The calculation leaves out thermal and zero-point expansion.", "The strongest bonds, judged by their lengths, form separate MnC₂₄O₈N₂H₂₄ groups, and the shortest contact between those is H–O at 1.63 Å. Between atoms other than H it is O–O at 2.63 Å.", "The magnetic order is undecided, since the lowest states are too close to rank with confidence.", "The band gap runs from the top of the valence bands at the zone-boundary point k = (0, 0.5, 0) in the majority spin to the bottom of the conduction bands at the zone-boundary point k = (0.5, 0, 0) in the other. The least direct gap within one spin lies at the zone-boundary point k = (0.5, 0, −0.5). Here k is in the reciprocal axes of the conventional cell."]}, "run_times": {"relaxation_and_ground_state": ["The learned potential PET-OMat, first guess at the structure, which DFT may not use (59 atoms): 27 s on 4 vCPUs (Intel Xeon).", "r²SCAN+rVV10 single point, 18 runs (spin-polarised): from 11 s (59 atoms, 24 k-points, light settings) to 64 s (59 atoms, 96 k-points) on 16 vCPUs (AMD EPYC), summing to 6.0 min.", "r²SCAN+rVV10 relaxation, 9 runs (spin-polarised): from 20 s (59 atoms, 24 k-points, 2 steps) to 97 s (59 atoms, 24 k-points, 14 steps) on 16 vCPUs (AMD EPYC), summing to 7.7 min.", "r²SCAN+rVV10 single point with band energies, 2 runs (59 atoms, 96 k-points, spin-polarised): 67 s (bands at 83 k-points) and 70 s (bands at 88 k-points) on 16 vCPUs (AMD EPYC).", "Together these used 4.3 vCPU-hours."]}}